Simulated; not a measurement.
{"material": "amorphous SiO₂/largely crystalline HfO₂ with an oxide layer of 75% Ce and 25% Sr", "family": "dipole layers between amorphous silica and largely crystalline hafnia", "design": {"dopant": "Sr", "codopant": "Ce", "share": 75}, "added_cations_1e14_per_cm2": {"Ce": 5.44, "Sr": 1.81}, "method": "Learned potentials made this structure. NEP89 quenched the two films, and PET-MAD relaxed them, and then, with every mass set to 25 u, melted the middle of the stack at 5000 K, held it at 3200 K for 4.5 ps, cooled it to 1400 K in 9 ps and then to 100 K, and relaxed it. r²SCAN at 500 eV (PAW, Γ point, dipole correction) then relaxed it for up to 12 steps, towards 0.12 eV/Å. Atoms tagged 0 stayed where the potentials put them, and those tagged 2 moved as one body. The undoped stacks' and crystalline oxides' values were calculated beforehand in the DFT code, with the same PAW files. A threshold shift is the vacuum step of a blank, which is the same stack with a layer of HfO₂, less this stack's.", "check_against_measurements": "This method missed its check: for six elements, differences between mean shifts were 0.32 V off, where 0.25 was allowed and predicting no change gives 0.44. That supports a large change's direction, and not its size. The other quantities are unchecked. No measured shift was compared for Ce. Measured with Sr alone, in other stacks: the most negative of five caps of unknown dose (Kirsch et al., Applied Physics Letters, 2008), whose shifts were 0.25 to 0.6 V in size (Sivasubramani et al., VLSI Symposium 2007).", "limits": "There is no silicon channel, gate metal or fixed charge, and the layer was put at the interface by hand. The potentials have no explicit long-range electrostatics. PET-MAD's energies favour large dipoles more than r²SCAN's do, so it probably exaggerates differences between layers. The slab's free faces can set its gap. The melt's height is fixed by an assumed volume for each oxide, which the added thickness mostly repeats.", "note": "This is one small glass. Its step scatters from glass to glass by 0.6 to 1.2 V, depending on the layer, so only the mean of many is a prediction. A state's shares are as the DFT code divides it among the atoms, and another division would give other shares.", "zero_of_the_shifts": "The blank only adds HfO₂ to HfO₂, which should shift nothing, yet its vacuum step lies 0.26 ± 0.05 V from that of the stack with no layer, for an unknown cause. So the zero of these shifts is unsure by about that much, and those from the blank were mostly more negative than the measured ones.", "threshold_shift_of_all_cells_V": {"mean": -0.599, "standard_error": 0.063, "cells": 122, "mean_from_the_stack_with_no_layer": -0.347}, "r2SCAN": {"vacuum_step_hafnia_less_silica_eV": -0.295, "slab_gap_eV": 1.079, "highest_filled_state_shares": {"O": 0.95, "Si": 0.0, "Hf": 0.04, "Ce": 0.0, "Sr": 0.0}, "lowest_empty_state_shares": {"O": 0.03, "Si": 0.0, "Hf": 0.0, "Ce": 0.97, "Sr": 0.0}, "threshold_shift_V": -0.972, "largest_force_left_eV_per_angstrom": 0.085, "dopants": {"Ce": {"effective_coordination_number": 4.75, "oxygen_bond_angstrom": 2.208, "share_of_its_oxygens_on_Si": 0.42, "share_of_its_oxygens_on_Hf": 0.5}, "Sr": {"effective_coordination_number": 6.39, "oxygen_bond_angstrom": 2.58, "share_of_its_oxygens_on_Si": 0.36, "share_of_its_oxygens_on_Hf": 0.55}}, "Si_O_Si_bridges": 41, "oxygens_on_one_Si": 14, "O_O_bonds": 0}, "structure_from_the_learned_potentials": {"cell_angstrom": [10.5, 10.5, 29.0], "elements": "O O Si O O O O O O Si Si O Si Si Si O O O Si O O O Si O O O Si Si O O Si O O O Si O Si O O Si O O O O O Si O Si O Si Si O O Si Si Si O O O O O Si O O O O Si Si O O O O Hf O O Hf Hf O O Hf O O O Hf O O O O O O O O O Hf O O O Hf Hf O O Hf O Hf O O Hf O Hf O Hf O O O Hf O Hf Hf O O O O O Hf Hf O Hf Hf Hf Hf O O O O O O Hf O O O O Hf O O Ce Ce Ce O Sr O Sr O O Ce O O O O O O O Ce O O Ce O", "tags": "0111101110000010111110111110000101101110001000100110001101101110110101012112212111112221121122221122211112222121211112222211211211111122112222221111111111111111111111", "positions_angstrom": [[4.499, 5.243, 7.878], [1.615, 2.525, 9.845], [6.401, 2.66, 10.451], [7.551, 7.646, 15.293], [3.694, 4.137, 10.379], [5.368, 9.921, 7.708], [6.608, 0.232, 15.224], [8.671, 8.428, 8.755], [8.905, 6.192, 16.794], [0.792, 3.009, 8.528], [7.914, 2.068, 6.254], [8.447, 5.785, 8.387], [2.76, 0.124, 5.514], [0.438, 2.083, 5.744], [8.513, 6.942, 9.51], [2.792, 8.955, 5.1], [3.339, 3.626, 13.131], [9.781, 7.395, 10.539], [2.091, 2.948, 14.135], [7.367, 6.686, 10.579], [0.751, 9.428, 9.731], [0.823, 3.657, 5.359], [5.978, 6.826, 11.404], [5.939, 1.287, 9.684], [9.913, 6.32, 14.401], [7.893, 2.312, 10.877], [3.074, 0.597, 12.581], [3.788, 9.513, 7.901], [1.086, 4.467, 7.81], [6.609, 2.054, 5.249], [2.963, 7.455, 5.931], [4.923, 6.369, 10.232], [4.731, 3.863, 5.624], [4.9, 9.01, 16.358], [4.807, 4.959, 9.457], [4.02, 1.155, 5.095], [3.91, 3.126, 11.628], [2.089, 7.487, 11.0], [5.842, 8.341, 11.957], [8.201, 5.135, 6.93], [9.337, 1.757, 5.501], [6.716, 5.608, 6.361], [10.203, 1.715, 11.69], [8.079, 3.522, 6.958], [2.84, 0.066, 7.133], [6.01, 0.874, 8.123], [6.148, 3.987, 9.54], [5.057, 2.26, 5.781], [9.622, 5.495, 6.16], [0.292, 2.953, 10.798], [8.698, 1.07, 11.528], [3.342, 8.028, 7.408], [1.396, 0.926, 5.053], [5.08, 5.308, 6.349], [2.171, 8.99, 10.481], [7.335, 6.554, 16.54], [7.493, 1.018, 7.444], [2.216, 9.904, 11.885], [5.542, 2.983, 11.827], [1.676, 6.366, 5.948], [4.248, 0.18, 13.587], [9.158, 7.724, 14.81], [9.91, 3.194, 9.417], [4.261, 6.503, 5.55], [3.375, 9.482, 9.493], [0.619, 4.278, 11.603], [0.707, 5.04, 6.297], [9.717, 8.972, 9.917], [0.707, 1.94, 7.326], [3.496, 1.602, 11.383], [5.08, 1.998, 7.394], [8.936, 10.188, 10.67], [9.096, 4.764, 22.408], [9.154, 10.224, 20.233], [10.049, 8.608, 15.828], [3.845, 2.177, 23.513], [7.345, 2.178, 23.515], [5.594, 10.231, 20.27], [5.594, 6.126, 23.888], [0.0, 5.034, 15.96], [0.626, 7.669, 18.5], [5.702, 7.534, 20.095], [7.303, 9.958, 18.281], [0.98, 1.105, 16.526], [0.341, 8.9, 22.132], [9.097, 3.322, 23.937], [3.844, 8.899, 22.129], [2.476, 2.4, 15.602], [0.276, 0.004, 18.088], [3.849, 6.178, 21.929], [9.0, 4.956, 20.292], [2.116, 2.505, 20.078], [7.339, 8.898, 22.13], [9.089, 10.012, 22.415], [7.343, 6.18, 21.929], [9.09, 0.878, 23.887], [2.115, 10.42, 20.298], [0.147, 6.268, 19.801], [5.592, 10.016, 22.418], [7.349, 3.649, 22.121], [2.094, 3.319, 23.931], [2.198, 3.949, 18.396], [5.611, 4.992, 20.349], [7.383, 0.908, 19.714], [4.098, 4.919, 18.287], [0.345, 6.18, 21.928], [5.597, 4.766, 22.406], [5.593, 0.881, 23.894], [0.341, 7.423, 23.518], [6.866, 7.331, 17.89], [3.843, 7.424, 23.518], [2.218, 10.193, 15.875], [9.089, 8.568, 23.942], [3.649, 2.472, 18.062], [8.958, 3.64, 18.548], [2.116, 5.348, 20.084], [7.233, 6.228, 19.809], [0.343, 2.176, 23.512], [2.092, 6.124, 23.884], [3.847, 3.648, 22.119], [2.093, 0.877, 23.885], [0.341, 0.929, 21.928], [7.222, 4.696, 18.398], [0.506, 1.149, 19.826], [7.339, 7.423, 23.519], [9.956, 1.086, 15.335], [5.548, 3.434, 18.073], [2.092, 10.011, 22.413], [5.405, 8.907, 18.53], [4.052, 6.268, 19.817], [6.23, 5.532, 15.967], [8.863, 8.553, 13.438], [0.741, 2.443, 18.016], [7.528, 2.15, 17.909], [3.85, 0.929, 21.93], [2.092, 8.567, 23.94], [3.776, 1.199, 19.8], [0.921, 4.037, 14.283], [7.34, 0.929, 21.931], [0.345, 3.649, 22.117], [5.59, 8.57, 23.947], [2.096, 4.763, 22.406], [9.093, 6.126, 23.886], [5.595, 3.324, 23.932], [6.678, 9.389, 13.634], [4.308, 0.451, 16.028], [9.329, 8.857, 18.206], [1.879, 1.505, 13.332], [0.145, 10.154, 13.573], [4.138, 0.007, 18.205], [2.393, 7.763, 16.531], [9.306, 3.528, 16.46], [1.824, 5.177, 16.693], [1.125, 6.172, 12.564], [2.106, 6.966, 13.969], [8.921, 7.429, 19.814], [9.154, 2.209, 19.9], [5.661, 2.219, 19.688], [5.633, 2.773, 16.09], [5.902, 5.817, 12.674], [3.707, 7.742, 18.563], [7.904, 1.944, 15.634], [8.088, 0.629, 12.935], [7.49, 3.442, 14.126], [5.743, 4.355, 14.251], [0.128, 4.837, 18.398]]}, "structure_after_r2SCAN": {"cell_angstrom": [10.5, 10.5, 29.0], "elements": "O O Si O O O O O O Si Si O Si Si Si O O O Si O O O Si O O O Si Si O O Si O O O Si O Si O O Si O O O O O Si O Si O Si Si O O Si Si Si O O O O O Si O O O O Si Si O O O O Hf O O Hf Hf O O Hf O O O Hf O O O O O O O O O Hf O O O Hf Hf O O Hf O Hf O O Hf O Hf O Hf O O O Hf O Hf Hf O O O O O Hf Hf O Hf Hf Hf Hf O O O O O O Hf O O O O Hf O O Ce Ce Ce O Sr O Sr O O Ce O O O O O O O Ce O O Ce O", "tags": "0111101110000010111110111110000101101110001000100110001101101110110101012112212111112221121122221122211112222121211112222211211211111122112222221111111111111111111111", "positions_angstrom": [[4.499, 5.243, 7.878], [1.643, 2.514, 9.817], [6.504, 2.643, 10.413], [7.667, 7.559, 15.09], [3.783, 4.176, 10.332], [5.368, 9.921, 7.708], [6.764, 0.207, 15.147], [8.679, 8.404, 8.853], [9.055, 6.107, 16.571], [0.792, 3.009, 8.528], [7.914, 2.068, 6.254], [8.447, 5.785, 8.387], [2.76, 0.124, 5.514], [0.438, 2.083, 5.744], [8.577, 6.894, 9.552], [2.792, 8.955, 5.1], [3.457, 3.62, 13.04], [9.904, 7.331, 10.524], [2.216, 2.944, 14.01], [7.529, 6.552, 10.7], [0.803, 9.408, 9.734], [0.823, 3.657, 5.359], [6.072, 6.813, 11.378], [5.976, 1.279, 9.679], [9.932, 6.183, 14.161], [7.974, 2.236, 10.855], [3.235, 0.61, 12.458], [3.788, 9.513, 7.901], [1.086, 4.467, 7.81], [6.609, 2.054, 5.249], [2.963, 7.455, 5.931], [5.098, 6.4, 10.129], [4.731, 3.863, 5.624], [5.082, 8.965, 16.01], [4.911, 4.964, 9.422], [4.02, 1.155, 5.095], [4.014, 3.141, 11.545], [2.191, 7.453, 10.862], [5.98, 8.353, 11.866], [8.201, 5.135, 6.93], [9.337, 1.757, 5.501], [6.716, 5.608, 6.361], [10.281, 1.72, 11.711], [8.079, 3.522, 6.958], [2.84, 0.066, 7.133], [6.01, 0.874, 8.123], [6.237, 3.964, 9.486], [5.057, 2.26, 5.781], [9.622, 5.495, 6.16], [0.333, 2.942, 10.786], [8.797, 1.041, 11.581], [3.342, 8.028, 7.408], [1.396, 0.926, 5.053], [5.08, 5.308, 6.349], [2.25, 8.977, 10.436], [7.493, 6.465, 16.347], [7.493, 1.018, 7.444], [2.386, 9.879, 11.821], [5.64, 3.001, 11.774], [1.676, 6.366, 5.948], [4.45, 0.22, 13.428], [9.269, 7.617, 14.599], [9.921, 3.188, 9.42], [4.261, 6.503, 5.55], [3.439, 9.512, 9.48], [0.69, 4.29, 11.525], [0.707, 5.04, 6.297], [9.779, 8.94, 9.966], [0.707, 1.94, 7.326], [3.609, 1.623, 11.255], [5.08, 1.998, 7.394], [9.029, 10.143, 10.752], [9.346, 4.651, 22.142], [9.385, 10.102, 19.96], [10.19, 8.435, 15.652], [4.095, 2.064, 23.248], [7.595, 2.065, 23.25], [5.839, 10.117, 20.01], [5.844, 6.013, 23.623], [0.181, 5.018, 15.781], [0.874, 7.602, 18.278], [5.934, 7.418, 19.875], [7.522, 9.868, 18.031], [1.121, 1.101, 16.335], [0.591, 8.788, 21.866], [9.347, 3.209, 23.672], [4.094, 8.787, 21.864], [2.618, 2.445, 15.491], [0.529, -0.066, 17.858], [4.099, 6.065, 21.664], [9.271, 4.831, 20.018], [2.375, 2.409, 19.796], [7.589, 8.786, 21.865], [9.339, 9.9, 22.15], [7.593, 6.067, 21.664], [9.34, 0.765, 23.622], [2.356, 10.318, 20.036], [0.395, 6.171, 19.536], [5.842, 9.903, 22.153], [7.599, 3.537, 21.856], [2.344, 3.206, 23.666], [2.451, 3.877, 18.076], [5.853, 4.858, 20.056], [7.625, 0.811, 19.46], [4.332, 4.8, 18.025], [0.595, 6.068, 21.663], [5.847, 4.653, 22.141], [5.843, 0.768, 23.629], [0.591, 7.31, 23.253], [7.072, 7.261, 17.688], [4.093, 7.311, 23.252], [2.354, 10.208, 15.635], [9.339, 8.455, 23.677], [3.901, 2.34, 17.78], [9.235, 3.51, 18.309], [2.349, 5.238, 19.778], [7.482, 6.119, 19.566], [0.593, 2.064, 23.246], [2.342, 6.011, 23.619], [4.097, 3.535, 21.854], [2.343, 0.764, 23.62], [0.591, 0.816, 21.663], [7.492, 4.599, 18.139], [0.756, 1.067, 19.595], [7.589, 7.311, 23.254], [10.108, 0.917, 15.167], [5.814, 3.358, 17.879], [2.342, 9.898, 22.148], [5.646, 8.798, 18.33], [4.292, 6.15, 19.56], [6.356, 5.461, 15.833], [9.019, 8.526, 13.273], [0.87, 2.419, 17.846], [7.781, 2.065, 17.66], [4.1, 0.816, 21.665], [2.342, 8.454, 23.675], [4.001, 1.097, 19.554], [1.049, 4.025, 14.114], [7.59, 0.817, 21.666], [0.595, 3.536, 21.852], [5.84, 8.458, 23.682], [2.346, 4.65, 22.141], [9.343, 6.013, 23.621], [5.845, 3.211, 23.667], [6.774, 9.347, 13.603], [4.477, 0.452, 15.88], [9.546, 8.778, 17.992], [2.038, 1.484, 13.235], [0.57, 9.822, 13.635], [4.33, -0.143, 17.982], [2.558, 7.787, 16.361], [9.565, 3.43, 16.186], [2.078, 5.164, 16.408], [1.06, 6.26, 12.372], [1.79, 7.452, 13.709], [9.16, 7.309, 19.554], [9.38, 2.095, 19.684], [5.903, 2.104, 19.439], [5.845, 2.724, 15.862], [5.82, 5.846, 12.642], [3.971, 7.616, 18.296], [8.125, 1.915, 15.333], [8.12, 0.65, 12.971], [7.63, 3.452, 13.902], [5.837, 4.276, 14.136], [0.343, 4.816, 18.056]]}, "run_times": ["melt and quench of 2 cells with the learned potential PET-MAD, 64 runs (166 atoms): 2,033 to 5,588 s each on 4 vCPUs (AMD EPYC, Intel Xeon).", "r²SCAN relaxation, 128 runs (166 atoms): 487 to 14,001 s each on 16 vCPUs (AMD EPYC, Intel Xeon).", "HSE06 single point, 4 runs (166 atoms): 531 to 1,068 s each on 16 vCPUs (AMD EPYC, Intel Xeon)."]}